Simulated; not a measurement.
{"formula": "Sr2CuZnO2Se2", "space_group": "P3m1", "property": "Bader charges", "method": {"name": "r²SCAN, with Bader's analysis of the density", "program": "our DFT code", "known_error": "In our tests on over 100 crystals, our DFT code's and VASP's mean charges of an element differed by 0.01 e in the median, and by about 0.3 e at most, in perchlorates, where our DFT code's match a calculation with all the electrons."}, "notes": ["Sites are numbered by element in the order of the structure's list, and are given only where an element's atoms differ by 0.05 e or more.", "A Bader charge is not an oxidation state: in a salt it's usually smaller, and in an alloy it also counts how the atoms share the space.", "Our own script averages the atoms' charges, and gives any maximum of the density on a bond between two like atoms of a non-metal or metalloid to those atoms.", "Electrons between the atoms, as in an electride, count as an atom's unless the density has a maximum there.", "The remaining notes are on the crystal's structure and ground state.", "r²SCAN binds monovalent Cu in oxides too weakly against divalent Cu and the metal, by about 0.1 eV for each Cu atom in our test against measurement. So it makes Cu₂O unstable against CuO and Cu, though the real one is stable."], "caution": "The crystal's structure or ground state is in some doubt; see the notes after the results.", "values": {"mean_charges_e": {"Sr": 1.56, "Cu": 0.64, "Zn": 0.93, "O": -1.38, "Se": -0.97}, "charges_of_unlike_sites_e": {"O1": -1.34, "O2": -1.42, "Se1": -0.88, "Se2": -1.07}, "mean_basin_volumes_Å3": {"Sr": 18.3, "Cu": 14.1, "Zn": 13.7, "O": 17.5, "Se": 31.3}}, "structure": {"cell": {"a": 4.001, "c": 11.68}, "sites": [["Sr", "1a", 0, 0, 0], ["Sr", "1b", "1/3", "2/3", 0.4915], ["Cu", "1c", "2/3", "1/3", 0.219], ["Zn", "1c", "2/3", "1/3", 0.7139], ["O", "1c", "2/3", "1/3", 0.057], ["O", "1c", "2/3", "1/3", 0.5519], ["Se", "1a", 0, 0, 0.2851], ["Se", "1b", "1/3", "2/3", 0.7942]], "relaxed_in": "r²SCAN", "starting_structure": "a calculated one from the Open Quantum Materials Database"}, "ground_state": {"method": "r²SCAN", "program": "our DFT code", "energy_above_hull_meV_per_atom": 53, "magnetic_order": "ferromagnetic", "kind_of_order_is_decided_in_this_method": false}, "notes_on_the_results": {"notes": ["The remaining notes are on the crystal's structure and ground state.", "The magnetic order is undecided, since the lowest states are too close to rank with confidence. DFT often gives a metal weak moments that the real one lacks, so this one's may not be real."]}, "run_times": {"this_property": ["Our DFT code, r²SCAN single point with Bader charges (8 atoms, 576 k-points, spin-polarised): 35 s on 16 vCPUs (AMD EPYC)."]}}